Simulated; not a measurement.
{"material": "amorphous Si₅₁N₃₈H₁₁ at 2.671 g/cm³", "family": "covalent amorphous films", "design": {"base": "Si", "second": "H", "second_percent": 11, "third": "N", "third_percent": 38, "fourth": null, "fourth_percent": 0, "packing": 99}, "nominal_atomic_percent": {"H": 11.0, "N": 38.0, "Si": 51.0}, "method": "One cell of this glass, which learned potentials quenched from the melt and DFT then relaxed. One cell's values scatter about the glass's. Springs hindered gas molecules from forming while it was hot, and where there is Si they also hinder any O from bonding to C or H. The density is an input. So fast a quench leaves far more dangling bonds than a real film has, and the composition may really crystallise or unmix. VASP then calculated the cells in r²SCAN+rVV10 at one k-point, without spin. A cell counts as relaxed if no force is over 0.15 eV/Å. A learned potential proposes how the ions follow a strain or a field, and directions in which it slides are pinned. That can leave one cell's modulus a fifth too high. The moduli are Voigt's averages, an upper bound. Neighbours are counted within 0.4 Å of the sum of their covalent radii but not across four-membered rings, and their means are over the atoms other than hydrogen. The mean bond length averages each kind of bond's median, and leaves out bonds to hydrogen. The formation energy is from the elements' crystals and molecules, whose runs had their own cutoff and k-meshes, with no correction. The electrons' responses are plain r²SCAN's. The spectrum is of independent electrons on a finer mesh, with the empty bands raised by HSE06's shift. The index is at 633 nm, from ε∞ in a finite field, with that spectrum's dispersion. A defect's absorption can pull a cell's index below √ε∞.", "check_against_measurements": {"summary": "Against measurements on deposited films, at their measured densities, this method's mean error, and its root-mean-square error in a change, were: Young's modulus 15% high and 31% (9 cases, and 4 with no value); index 31% high and 76% (10 cases, and 7 with no value); dielectric constant κ 4% low and 23% (13 cases, and 1 with no value). Over amorphous materials of all sorts, they were 1% high and 2% for 50 bond lengths, and 1% high and 13% for 53 coordination numbers. The index did no better than predicting no change. No formation energy or thermal conductivity was compared.", "properties": {"Young's modulus": {"bar": "missed, with an error in a change of 31%, against a bar of 22% and 143% for predicting no change", "least_change_taken_as_resolved": "37%"}, "dielectric constant κ": {"bar": "missed, with an error in a change of 23%, against a bar of 15% and 40% for predicting no change", "least_change_taken_as_resolved": "27%"}, "mean bond length": {"bar": "missed, with an error in a change of 2.7% among films, against a bar of 2% and 22% for predicting no change", "least_change_taken_as_resolved": "4%"}, "mean coordination number": {"bar": "missed, with an error in a change of 13% (15% among films), against a bar of 10% and 69% for predicting no change", "least_change_taken_as_resolved": "17%"}}, "failed": {"refractive index": "an error in a change of 76%, against a bar of 3.5% and 18% for predicting no change"}}, "atoms_in_the_cell": {"H": 12, "N": 40, "Si": 55}, "density_g_per_cm3": 2.671, "youngs_modulus_gpa": 171.028, "mean_coordination": 3.558, "mean_bond_length_angstrom": 1.909, "formation_energy_ev_per_atom": -0.574, "pressure_gpa": 0.274, "bulk_modulus_gpa": 111.741, "shear_modulus_gpa": 68.691, "failures": [], "structure_from_the_learned_potential": {"cubic_cell_side_angstrom": 10.959, "positions_angstrom": {"H": [[6.172, 6.387, 8.552], [1.542, 1.367, 3.728], [7.705, 7.551, 7.499], [4.469, 5.473, 1.579], [9.823, 1.324, 3.511], [1.866, 7.478, 4.167], [2.397, 5.579, 0.111], [8.077, 5.842, 6.438], [3.276, 2.813, 5.004], [10.074, 9.522, 9.112], [0.913, 3.216, 5.957], [1.966, 9.534, 7.763]], "N": [[9.453, 3.43, 4.975], [7.042, 3.844, 9.038], [6.105, 3.671, 0.814], [3.059, 9.688, 0.001], [8.111, 10.055, 7.407], [3.384, 0.768, 7.444], [1.07, 6.39, 2.08], [0.442, 5.365, 4.559], [4.531, 0.91, 10.154], [6.917, 3.779, 6.048], [2.798, 1.379, 1.419], [1.231, 7.301, 6.588], [7.805, 5.237, 3.645], [8.621, 2.192, 7.667], [3.128, 5.442, 5.167], [2.252, 3.944, 2.849], [10.292, 4.267, 2.231], [10.532, 5.243, 10.062], [0.399, 2.931, 8.562], [5.85, 10.06, 0.819], [3.134, 2.941, 9.077], [1.125, 3.297, 0.252], [7.345, 1.214, 10.308], [9.976, 0.881, 9.703], [4.424, 5.148, 10.02], [1.706, 0.797, 9.926], [8.962, 3.215, 0.074], [5.768, 2.046, 7.941], [5.24, 3.86, 3.613], [4.838, 8.022, 9.906], [7.898, 1.133, 5.24], [1.987, 5.378, 8.447], [7.853, 10.835, 2.743], [3.876, 7.201, 7.396], [4.612, 4.609, 7.358], [10.411, 4.968, 7.164], [5.732, 1.307, 1.894], [7.806, 2.738, 2.928], [5.707, 6.214, 5.209], [10.695, 0.385, 7.256]], "Si": [[8.354, 1.261, 3.587], [9.23, 6.25, 7.241], [10.47, 4.029, 0.448], [3.481, 9.966, 5.026], [4.606, 8.943, 0.385], [10.171, 1.708, 8.233], [0.471, 8.006, 2.126], [10.81, 4.201, 5.688], [8.428, 8.262, 10.375], [6.169, 2.902, 2.368], [4.244, 1.664, 8.62], [2.741, 1.069, 5.831], [1.577, 2.474, 9.699], [2.557, 3.122, 1.315], [1.749, 8.619, 10.339], [7.879, 10.403, 5.696], [3.949, 7.809, 2.268], [3.501, 4.047, 4.104], [6.052, 3.744, 7.557], [8.943, 3.963, 3.357], [1.684, 6.416, 5.159], [5.687, 7.447, 3.904], [4.37, 5.948, 6.283], [9.29, 6.356, 9.57], [0.315, 10.753, 10.273], [9.187, 7.899, 1.629], [8.999, 1.473, 0.031], [7.513, 6.632, 2.661], [6.441, 4.737, 4.653], [9.85, 9.866, 7.669], [9.263, 9.862, 2.62], [5.524, 6.447, 9.892], [0.371, 4.657, 8.566], [7.445, 4.09, 10.688], [7.312, 6.319, 0.316], [10.58, 8.017, 6.466], [0.785, 4.952, 2.927], [2.189, 7.105, 8.046], [2.281, 9.331, 3.097], [5.771, 9.677, 4.581], [10.04, 9.546, 4.772], [3.32, 10.009, 7.334], [10.573, 0.305, 1.437], [4.822, 8.492, 8.225], [3.491, 4.559, 8.714], [5.901, 0.756, 0.217], [7.271, 2.106, 8.806], [8.243, 2.639, 6.015], [4.496, 4.348, 0.594], [3.051, 0.432, 10.918], [0.614, 0.111, 5.81], [7.232, 8.777, 8.215], [1.684, 0.563, 2.475], [2.31, 6.786, 0.941], [6.163, 10.653, 2.456]]}}, "structure_relaxed_by_dft": {"cubic_cell_side_angstrom": 10.959, "positions_angstrom": {"H": [[6.228, 6.406, 8.587], [1.49, 1.422, 3.732], [7.679, 7.548, 7.562], [4.564, 5.443, 1.551], [9.864, 1.339, 3.477], [1.803, 7.493, 4.049], [2.631, 5.29, 0.396], [8.029, 5.878, 6.482], [3.312, 2.959, 4.949], [10.038, 9.475, 9.121], [0.981, 3.255, 5.925], [1.905, 9.526, 7.878]], "N": [[9.476, 3.438, 4.973], [7.068, 3.844, 9.012], [6.131, 3.65, 0.769], [3.047, 9.682, 0.097], [8.069, 10.071, 7.441], [3.376, 0.716, 7.486], [1.038, 6.42, 1.913], [0.443, 5.401, 4.516], [4.542, 0.886, 10.172], [6.928, 3.78, 6.05], [2.806, 1.407, 1.445], [1.216, 7.323, 6.547], [7.85, 5.281, 3.694], [8.643, 2.184, 7.668], [3.148, 5.548, 5.139], [2.262, 4.037, 2.798], [10.294, 4.292, 2.212], [10.509, 5.217, 10.024], [0.41, 2.907, 8.546], [5.85, 10.053, 0.869], [3.151, 2.923, 9.078], [1.128, 3.299, 0.232], [7.358, 1.199, 10.303], [9.996, 0.86, 9.697], [4.438, 5.131, 9.979], [1.734, 0.794, 9.942], [8.984, 3.2, 0.059], [5.766, 2.042, 7.951], [5.279, 3.93, 3.578], [4.833, 8.009, 9.982], [7.912, 1.156, 5.234], [1.977, 5.345, 8.414], [7.87, 10.88, 2.739], [3.874, 7.19, 7.457], [4.6, 4.597, 7.33], [10.408, 4.953, 7.133], [5.753, 1.326, 1.91], [7.822, 2.781, 2.928], [5.73, 6.231, 5.252], [10.697, 0.347, 7.258]], "Si": [[8.388, 1.304, 3.579], [9.235, 6.238, 7.23], [10.481, 4.029, 0.437], [3.37, 9.941, 5.091], [4.585, 8.926, 0.479], [10.19, 1.682, 8.225], [0.498, 8.077, 1.746], [10.854, 4.211, 5.65], [8.379, 8.223, 10.376], [6.189, 2.93, 2.355], [4.243, 1.626, 8.631], [2.712, 1.121, 5.875], [1.593, 2.458, 9.687], [2.559, 3.152, 1.303], [1.708, 8.557, 10.559], [7.819, 10.423, 5.709], [3.94, 7.767, 2.362], [3.518, 4.142, 4.064], [6.044, 3.742, 7.55], [8.965, 4.0, 3.363], [1.68, 6.47, 5.104], [5.689, 7.467, 3.947], [4.367, 5.978, 6.303], [9.293, 6.349, 9.561], [0.348, 10.711, 10.235], [9.12, 7.916, 1.646], [9.02, 1.447, 0.025], [7.482, 6.63, 2.665], [6.462, 4.755, 4.663], [9.815, 9.857, 7.692], [9.261, 9.862, 2.641], [5.525, 6.436, 9.901], [0.376, 4.629, 8.53], [7.473, 4.066, 10.659], [7.278, 6.286, 0.362], [10.547, 8.006, 6.436], [0.78, 5.036, 2.865], [2.14, 7.111, 8.069], [2.207, 9.289, 3.129], [5.714, 9.713, 4.601], [9.927, 9.539, 4.801], [3.25, 9.969, 7.393], [10.603, 0.255, 1.431], [4.76, 8.505, 8.303], [3.482, 4.54, 8.684], [5.912, 0.744, 0.229], [7.281, 2.087, 8.796], [8.263, 2.651, 6.02], [4.516, 4.341, 0.559], [3.057, 0.424, 10.955], [0.611, 0.075, 5.795], [7.176, 8.792, 8.23], [1.697, 0.578, 2.51], [2.467, 6.653, 0.943], [6.177, 10.677, 2.487]]}}, "run_times": ["melt and quenches on learned NEPs in LAMMPS, and an anneal on PET-MAD-S 1.6, 6 runs (106 to 110 atoms): 4,641 to 6,155 s each on 4 vCPUs (AMD EPYC).", "r²SCAN+rVV10 relaxation in VASP, 6 runs (106 to 110 atoms): 392 to 1,032 s each on 16 vCPUs (AMD EPYC, Intel Xeon).", "r²SCAN response to a field in VASP, 4 runs (106 to 110 atoms): 747 to 1,849 s each on 16 vCPUs (AMD EPYC, Intel Xeon).", "r²SCAN+rVV10 force constants in VASP, 4 runs (106 to 110 atoms): 442 to 958 s each on 16 vCPUs (AMD EPYC).", "r²SCAN+rVV10 elastic constants in VASP, 6 runs (106 to 110 atoms): 656 to 1,627 s each on 16 vCPUs (AMD EPYC, Intel Xeon).", "HSE06 levels in VASP, 4 runs (106 to 110 atoms): 80 to 172 s each on 16 vCPUs (AMD EPYC, Intel Xeon).", "r²SCAN optical spectrum in VASP, 4 runs (106 to 110 atoms): 252 to 627 s each on 16 vCPUs (AMD EPYC, Intel Xeon)."]}